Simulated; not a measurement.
{"material": "amorphous Al₃₀Si₃₀Mg₂₆P₁₄ oxide", "nominal_atomic_percent": {"Al": 11.28, "Mg": 9.77, "O": 62.41, "P": 5.26, "Si": 11.28}, "how_its_cells_were_made": "The learned potential PET-MAD-S 1.6 cooled 6 melts of about 97 atoms (starting temperature 3700 to 4400 K) at 81 to 97 K/ps, with its pressure corrected to DFT's, to 45% of their starting temperature, and then to 300 K in a few ps. VASP, in r²SCAN+rVV10 without spin, then relaxed each glass's atoms and volume at 0 K. Springs kept the hot anions from pairing. So fast a quench leaves more disorder than a real glass has, and the composition may really crystallise or unmix.", "cell": "Number 6 of 6. One cell's values scatter about the glass's.", "atoms_in_the_cell": {"Al": 11, "Mg": 9, "O": 60, "P": 5, "Si": 11}, "structure": {"method": "A learned potential's quench, last relaxed in r²SCAN+rVV10 by our DFT code.", "cubic_cell_side_angstrom": 10.486, "positions_angstrom": {"Al": [[7.92, 1.11, 5.68], [8.39, 4.73, 9.59], [5.26, 4.44, 3.59], [6.37, 9.52, 3.38], [3.71, 5.2, 8.74], [2.97, 8.57, 6.26], [1.01, 4.88, 9.77], [9.11, 3.42, 6.73], [8.59, 8.58, 5.41], [10.07, 8.96, 10.36], [9.54, 2.46, 0.17]], "Mg": [[3.51, 2.3, 9.1], [8.12, 10.0, 8.36], [6.06, 1.03, 0.65], [4.84, 3.06, 6.39], [3.24, 9.45, 3.09], [1.59, 4.61, 2.48], [0.38, 2.04, 4.42], [2.54, 9.79, 0.27], [8.84, 7.52, 2.81]], "O": [[0.61, 6.23, 8.64], [0.02, 0.7, 3.08], [2.29, 0.52, 1.96], [1.64, 8.17, 7.33], [9.37, 2.06, 5.59], [4.48, 2.94, 4.23], [4.48, 9.99, 0.39], [0.99, 6.24, 5.57], [4.95, 0.13, 3.87], [6.86, 4.28, 4.23], [4.96, 8.46, 2.62], [6.73, 9.83, 1.63], [6.47, 6.02, 6.11], [6.85, 7.12, 8.37], [5.95, 7.74, 0.19], [9.19, 4.68, 5.25], [7.48, 8.36, 4.05], [8.83, 3.01, 3.16], [8.42, 1.48, 1.16], [1.34, 5.81, 0.78], [0.99, 0.85, 7.11], [3.03, 6.83, 8.91], [3.2, 4.1, 1.62], [6.35, 1.95, 2.64], [7.87, 2.27, 7.39], [2.23, 8.47, 4.66], [8.74, 7.31, 6.58], [3.14, 2.18, 7.05], [4.29, 5.01, 7.07], [6.23, 1.73, 5.49], [8.29, 4.94, 7.8], [2.01, 0.7, 9.33], [8.85, 5.65, 2.86], [5.38, 2.73, 8.25], [4.72, 4.93, 10.14], [2.33, 8.34, 1.62], [2.42, 4.05, 9.16], [0.58, 2.29, 1.22], [1.01, 3.92, 4.22], [8.16, 9.99, 6.39], [0.26, 10.37, 0.72], [10.24, 1.89, 9.07], [0.34, 3.94, 6.89], [8.01, 6.11, 0.0], [4.43, 5.66, 4.5], [1.26, 8.33, 9.78], [10.06, 8.23, 4.4], [3.26, 10.24, 6.65], [5.6, 4.44, 1.86], [10.19, 9.99, 8.74], [7.87, 0.5, 3.86], [2.08, 1.18, 4.95], [1.16, 6.6, 3.08], [4.67, 2.53, 0.36], [7.66, 3.15, 9.81], [6.87, 0.74, 9.27], [9.95, 4.15, 10.18], [8.39, 8.65, 9.84], [10.16, 7.87, 1.31], [4.36, 7.61, 6.34]], "P": [[4.52, 4.0, 0.87], [1.63, 7.37, 8.62], [2.43, 1.02, 6.38], [0.64, 0.74, 8.65], [0.8, 0.85, 1.81]], "Si": [[6.86, 2.25, 8.67], [1.18, 7.24, 1.54], [8.01, 1.68, 2.71], [0.97, 7.43, 4.48], [0.4, 4.73, 5.49], [7.3, 7.4, 9.9], [7.63, 6.34, 7.16], [5.42, 8.93, 1.14], [8.37, 4.48, 3.79], [5.47, 1.66, 4.04], [4.85, 6.13, 5.97]]}}, "density": {"method": "The volume that VASP's r²SCAN+rVV10 gave after the learned potential's quench.", "known_error": "It was 4% from the measured density (root mean square) in 45 oxide glasses and dense films.", "g_per_cm3": 2.79}, "thermal_conductivity": {"method": "Calculated by the harmonic theory of Allen and Feldman, in r²SCAN+rVV10 without spin, by our plane-wave PAW DFT code. That relaxed the cell's atoms again at its volume, to 0.003 eV/Å, and found its force constants by perturbation theory, at 500 eV and Γ. They were interpolated to 4×4×4 wavevectors, with the long-ranged forces of the Born charges. A mode's diffusivity sums its couplings to the others by the heat flux, and we gave that sum's delta function a Gaussian's standard deviation of 1.5 meV, which is four spacings of the lower half of the modes. The modes have Bose–Einstein statistics, and the structure is frozen at every temperature. Anharmonicity, the long free paths of sound waves, any electrons' heat and a film's interfaces are left out.", "known_error": "It usually reads low, and it failed its check on films. For about 55 bulk oxide glasses at room temperature, it gave a median 0.8 of the measured value, and 0.65 to 1.1 for eight in ten. About a quarter of those were measured as diffusivities, which we multiplied by our own heat capacities. For 19 oxide and nitride films the median was 0.8 too, but that range was 0.5 to 1.6, and it predicted the changes between one laboratory's films no better than assuming none. In–Zn and In–Ga–Zn oxides read 0.45 to 0.75, and no oxide of Hf or Zr could be checked. Other temperatures are nearly unchecked, and the cold values can be much lower still, as Si₃N₄'s was at 100 K.", "at_300_k_w_per_m_k": 0.941, "along_x_y_and_z_at_300_k_w_per_m_k": [0.824, 1.0, 0.996], "by_temperature_w_per_m_k": {"100 K": 0.441, "150 K": 0.636, "200 K": 0.773, "250 K": 0.869, "300 K": 0.941, "400 K": 1.03, "500 K": 1.09, "600 K": 1.13}}, "dielectric_response": {"method": "Perturbation theory in r²SCAN+rVV10 by our DFT code, on a shifted 2×2×2 mesh, with the ions' part from the harmonic modes at Γ. One soft mode can dominate that part in a cell.", "known_error": "These weren't themselves checked against measurements. In 356 oxide cells both constants were a median 2% above those of a method in VASP, whose static constant erred by about 25% against measured oxides. That one was 1.6 to 1.8 times too high for five of nine films with much La or Zr, and only 0.4 to 0.6 of the four highest measured constants, those of Nb₂O₅, SrTa₂O₆, LaLuO₃ and a bismuth borate.", "electronic_dielectric_constant": 2.51, "static_dielectric_constant": 6.37, "mean_born_charges_e": {"Al": 2.73, "Mg": 2.1, "O": -1.66, "P": 3.4, "Si": 3.06}}, "run_times": ["r²SCAN+rVV10 relaxation, perturbation theory with a field and Allen–Feldman sums in our DFT code (96 atoms): 367 s on 16 vCPUs (AMD EPYC)."]}